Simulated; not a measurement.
{"guest": "P", "face": "Rh(211)", "about": "P in place of Rh, from the face inwards. That bears on whether it gathers at the face of a growing film of Rh, or is buried in it. The face was cut from the crystal with a = 3.81 Å. It has (111) terraces three atoms wide, between (100) steps. In r²SCAN+rVV10 a thinner clean slab has a lower magnetic state, which isn't used.", "method": "Plane-wave PAW DFT in VASP 6.6.1, with its usual datasets at 450 eV. rev-vdW-DF2 made the structures, from the proposals of the learned potential PET-MAD. RPBE, BEEF-vdW and r²SCAN+rVV10 are single points on those, with all lengths scaled to each one's own lattice. The face is an ideal one, in a small cell with no other defect, and energies are electronic unless they say otherwise. The slab is Rh56, 10.0 Å thick with its lowest 16 atoms held, in a cell of 0.71 nm² by 23.6 Å. Its k-mesh is 3×3 for structures and 4×4 shifted for energies, which are extrapolated from a Gaussian smearing of 0.2 eV, and have a dipole correction. The slab's runs have no spin, and each state was tested for a magnet from one start in rev-vdW-DF2. Against rev-vdW-DF2's, lengths are +1.2% in RPBE, +1.2% in BEEF-vdW, -0.3% in r²SCAN+rVV10. The guest is counted from PH3 less 3/2 H2, in the gas, and the atom that it replaces from solid Rh.", "search": "One Rh atom was replaced in each of 4 of its planes. At each site, PET-MAD relaxed 32 starts up to 1.5 Å off the site, and DFT the lowest one or two that stayed within 2.4 Å of it and left the other atoms on theirs. Any structure in which whole planes of the film had slid was set aside, even if lower, since these values are for the unfaulted film. The guest may be lower between the atoms, on top of the face, or where a neighbour has filled the site, none of which is sought here, and nor is any barrier.", "known_errors": ["Our check against measurements, mostly quoted ones, had only lone atoms in pure metals, with no halogen and only two on a lattice site. It added the interstitials' zero-point energies. For the deepest H's energy against the enthalpy of solution in the bulk, in 14 cases (H), rev-vdW-DF2 was off by a mean 0.11 eV (24% of their mean size), and by 21% in the changes between them, which met our mark. The first figure is 42% in RPBE, 52% in BEEF-vdW and 23% in r²SCAN+rVV10. For the face's state against the deepest, beside the enthalpy of segregation, in 15 cases (C, S, Si and H), rev-vdW-DF2 was off by a mean 0.29 eV (23% of their mean size), and by 56% in the changes between them, which missed our mark. The first figure is 25% in RPBE, 25% in BEEF-vdW and 30% in r²SCAN+rVV10. Those on a lattice site were off by 0.70 eV (50%) and 0.75 eV (79%), against measurements that we had marked beforehand as weak.", "In random samples, the differences between a case's states and tops moved by a mean 0.01 eV (1% of their mean size) and at most 0.10 eV, in 174 cases, with two more k-points each way in rev-vdW-DF2. Lone atoms' formation energies then moved by a mean 0.01 eV (1% of their mean size) and at most 0.14 eV, in 171 cases. The Bader charges' grid wasn't tested.", "Our DFT code, a second code with its own datasets, differed on the energies between states and tops by a mean 0.02 eV (1% of their mean size) and at most 0.14 eV, in 122 cases, and in r²SCAN+rVV10 by a mean 0.02 eV (1% of their mean size) and at most 0.15 eV, in 122 cases. It didn't repeat the formation energies.", "On lattice sites, a larger slab moved those differences in rev-vdW-DF2 by a mean 0.11 eV (13% of their mean size) and at most 0.53 eV, in 18 cases, and the formation energies by a mean 0.09 eV (5% of their mean size) and at most 0.59 eV, in 20 cases.", "Between the atoms, a larger slab moved those differences in rev-vdW-DF2 by a mean 0.08 eV (4% of their mean size) and at most 0.37 eV, in 9 cases, and the formation energies by a mean 0.05 eV (4% of their mean size) and at most 0.20 eV, in 9 cases.", "With three times the starts, on the same potential, 1 of 119 states and 1 of 15 tops were new or over 0.05 eV lower."], "sites": [{"site_under_the_outermost_atoms_Å": 0.0, "the_guest_lies": "in the site", "formation_energy_eV": {"rev-vdW-DF2": -2.63, "RPBE": -2.05, "BEEF-vdW": -2.33, "r²SCAN+rVV10": -2.68, "range": "0.63 eV, 26% of their mean size", "signs": "agree"}, "energy_over_that_at_4.5_Å_eV": {"rev-vdW-DF2": -2.26, "RPBE": -2.17, "BEEF-vdW": -2.09, "r²SCAN+rVV10": -2.44, "range": "0.35 eV, 16% of their mean size", "signs": "agree"}, "in_rev-vdW-DF2": {"move_off_the_site_Å": 0.28, "height_over_the_clean_face's_outermost_atoms_Å": -0.27, "nearest_neighbours_Å": {"Rh": [2.39, 2.39, 2.49, 2.49, 2.55, 2.73, 2.73]}, "bader_charge_e": -0.06, "largest_move_of_a_film_atom_Å": 0.06, "it_and_its_neighbours_Å": "P 0.00 0.00 -0.27; Rh 0.97 0.95 -2.24; Rh -0.74 -1.14 -2.24; Rh -0.75 2.34 -0.71; Rh -2.44 0.27 -0.71; Rh 1.79 -1.47 -1.33; Rh 1.79 2.04 0.01; Rh -1.64 -2.17 0.01"}}, {"site_under_the_outermost_atoms_Å": 0.7, "the_guest_lies": "in the site", "formation_energy_eV": {"rev-vdW-DF2": -1.94, "RPBE": -1.43, "BEEF-vdW": -1.73, "r²SCAN+rVV10": -1.96, "range": "0.53 eV, 30% of their mean size", "signs": "agree"}, "energy_over_that_at_4.5_Å_eV": {"rev-vdW-DF2": -1.57, "RPBE": -1.55, "BEEF-vdW": -1.49, "r²SCAN+rVV10": -1.71, "range": "0.22 eV, 14% of their mean size", "signs": "agree"}, "in_rev-vdW-DF2": {"move_off_the_site_Å": 0.21, "height_over_the_clean_face's_outermost_atoms_Å": -0.92, "nearest_neighbours_Å": {"Rh": [2.44, 2.44, 2.5, 2.51, 2.53, 2.54, 2.65, 2.78, 2.79]}, "bader_charge_e": 0.01, "largest_move_of_a_film_atom_Å": 0.25, "it_and_its_neighbours_Å": "P 0.00 0.00 -0.92; Rh 0.88 1.01 -2.97; Rh -0.81 -1.07 -2.97; Rh 2.33 -0.25 -0.05; Rh 0.71 -2.24 -0.05; Rh -2.48 0.29 -1.35; Rh -0.78 2.37 -1.35; Rh 1.77 -1.44 -2.28; Rh -1.74 -2.16 -0.71; Rh 1.77 2.14 -0.72"}}, {"site_under_the_outermost_atoms_Å": 2.2, "the_guest_lies": "in the site", "formation_energy_eV": {"rev-vdW-DF2": -0.84, "RPBE": -0.39, "BEEF-vdW": -0.71, "r²SCAN+rVV10": -0.79, "range": "0.45 eV, 66% of their mean size", "signs": "agree"}, "energy_over_that_at_4.5_Å_eV": {"rev-vdW-DF2": -0.47, "RPBE": -0.5, "BEEF-vdW": -0.47, "r²SCAN+rVV10": -0.54, "range": "0.07 eV, 14% of their mean size", "signs": "agree"}, "in_rev-vdW-DF2": {"move_off_the_site_Å": 0.36, "height_over_the_clean_face's_outermost_atoms_Å": -2.13, "nearest_neighbours_Å": {"Rh": [2.41, 2.41, 2.42, 2.46, 2.46, 2.75, 2.75, 2.77, 2.77]}, "bader_charge_e": 0.14, "largest_move_of_a_film_atom_Å": 0.15, "it_and_its_neighbours_Å": "P 0.00 0.00 -2.13; Rh -0.58 -1.21 -0.14; Rh 1.07 0.81 -0.14; Rh -1.50 1.22 -0.67; Rh -2.29 0.14 -3.00; Rh -0.60 2.22 -3.00; Rh 2.00 1.88 -2.26; Rh -1.44 -2.33 -2.26; Rh -0.59 -1.25 -4.53; Rh 1.11 0.83 -4.53"}}, {"site_under_the_outermost_atoms_Å": 4.5, "the_guest_lies": "in the site", "formation_energy_eV": {"rev-vdW-DF2": -0.37, "RPBE": 0.12, "BEEF-vdW": -0.24, "r²SCAN+rVV10": -0.25, "range": "0.49 eV, 200% of their mean size", "signs": "differ"}, "in_rev-vdW-DF2": {"move_off_the_site_Å": 0.11, "height_over_the_clean_face's_outermost_atoms_Å": -4.65, "nearest_neighbours_Å": {"Rh": [2.56, 2.57, 2.59, 2.6, 2.65, 2.7, 2.71, 2.71, 2.72, 2.73, 2.73, 2.75]}, "bader_charge_e": -0.02, "largest_move_of_a_film_atom_Å": 0.07, "it_and_its_neighbours_Å": "P 0.00 0.00 -4.65; Rh 0.89 0.99 -6.84; Rh -0.80 -1.08 -6.84; Rh -0.81 2.38 -5.29; Rh -2.50 0.31 -5.29; Rh 1.73 -1.42 -6.07; Rh 0.85 1.00 -2.29; Rh -0.82 -1.04 -2.29; Rh 1.74 2.08 -4.55; Rh 2.55 -0.36 -3.77; Rh -1.70 -2.13 -4.55; Rh 0.86 -2.44 -3.77; Rh -1.71 1.38 -2.99"}}], "run_times": ["rev-vdW-DF2 single points on a crystal at several volumes in VASP (1 atoms): 361 s on 16 vCPUs (AMD EPYC).", "RPBE single points on a crystal at several volumes in VASP (1 atoms): 28 s on 16 vCPUs (Intel Xeon).", "BEEF-vdW single points on a crystal at several volumes in VASP (1 atoms): 242 s on 16 vCPUs (Intel Xeon).", "r²SCAN+rVV10 single points on a crystal at several volumes in VASP (1 atoms): 82 s on 16 vCPUs (AMD EPYC).", "a search with the learned potential PET-MAD, 5 runs (56 atoms): 37 to 77 s each on 16 vCPUs (AMD EPYC, Intel Xeon).", "rev-vdW-DF2 relaxation of a slab in VASP, with the learned potential PET-MAD choosing the steps, 8 runs (56 atoms): 1,057 to 2,743 s each on 16 vCPUs (AMD EPYC, Intel Xeon).", "rev-vdW-DF2 single point on a slab in VASP, with Bader's charges by critic2, 6 runs (56 atoms): 820 to 1,325 s each on 16 vCPUs (AMD EPYC, Intel Xeon).", "RPBE, BEEF-vdW and r²SCAN+rVV10 single points on a slab in VASP, 5 runs (56 atoms): 3,254 to 8,651 s each on 16 vCPUs (AMD EPYC).", "rev-vdW-DF2 test for spin in VASP, 5 runs (56 atoms): 3,574 to 14,018 s each on 16 vCPUs (AMD EPYC, Intel Xeon).", "rev-vdW-DF2 relaxation of a molecule, and its single points in four functionals, in VASP, 2 runs (2 to 4 atoms): 132 to 197 s each on 16 vCPUs (AMD EPYC)."]}